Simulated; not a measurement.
{"formula": "Y2NiZn", "space_group": "Amm2", "property": "Bader charges", "method": {"name": "r²SCAN, with Bader's analysis of the density", "program": "our DFT code", "known_error": "In our tests on over 100 crystals, our DFT code's and VASP's mean charges of an element differed by 0.01 e in the median, and by about 0.3 e at most, in perchlorates, where our DFT code's match a calculation with all the electrons."}, "notes": ["A Bader charge is not an oxidation state: in a salt it's usually smaller, and in an alloy it also counts how the atoms share the space.", "Our own script averages the atoms' charges, and gives any maximum of the density on a bond between two like atoms of a non-metal or metalloid to those atoms.", "Electrons between the atoms, as in an electride, count as an atom's unless the density has a maximum there."], "values": {"mean_charges_e": {"Y": 1.48, "Ni": -1.62, "Zn": -1.33}, "mean_basin_volumes_Å3": {"Y": 17.9, "Ni": 25.9, "Zn": 25.2}}, "structure": {"cell": {"a": 4.385, "b": 3.765, "c": 10.542}, "sites": [["Y", "2a", 0, 0, 0], ["Y", "2b", 0.5, 0, 0.2782], ["Ni", "2a", 0, 0, 0.701], ["Zn", "2b", 0.5, 0, 0.5683]], "relaxed_in": "r²SCAN", "starting_structure": "a calculated one from the Alexandria database"}, "ground_state": {"method": "r²SCAN", "program": "our DFT code", "energy_above_hull_meV_per_atom": 38, "magnetic_order": "none"}, "notes_on_the_results": {"notes": ["The remaining notes are on the crystal's structure and ground state.", "Another structure of this formula, one from Alexandria in space group P2_1/m, lies 9 meV per atom below the crystal."]}, "run_times": {"this_property": ["Our DFT code, r²SCAN single point with Bader charges (4 atoms, 2,700 k-points): 87 s on 4 vCPUs (Intel Xeon)."]}}